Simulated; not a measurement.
{"formula": "TlSr2MnO5", "space_group": "P4/mmm", "property": "band gap", "method": {"name": "HSE06, without phonons or spin–orbit coupling, but for the values that name the coupling", "program": "dft", "known_error": "In our tests on 44 magnetic insulators of 3d metals, HSE06 missed the measured gap, mostly an edge of absorption, by 0.7 eV on average, and was usually too wide."}, "notes": ["Whether the gap is direct is judged in the zone of the magnetic cell, which is twice as large as the crystal's primitive cell and folds its bands.", "That is with the moments along c, and is only an estimate, since a magnet's band edges may be other states in the two methods.", "The remaining notes are on the crystal's structure and ground state.", "r²SCAN+U can choose the wrong magnetic order, or give one to a crystal that really has none."], "structure": {"cell": {"a": 3.745, "c": 8.821}, "sites": [["Tl", "1a", 0, 0, 0], ["Sr", "2h", 0.5, 0.5, 0.2844], ["Mn", "1b", 0, 0, 0.5], ["O", "1c", 0.5, 0.5, 0], ["O", "2e", 0, 0.5, 0.5], ["O", "2g", 0, 0, 0.2378]], "relaxed_in": "r²SCAN+U (U = 1.7 eV on Mn)", "starting_structure": "a calculated one, made by putting other elements into a structure from the Materials Project or the Crystallography Open Database and relaxing it with the learned potential PET-OMat"}, "values": {"band_gap_eV": 2.11, "gap_type": "indirect", "least_direct_gap_eV": 2.52, "band_gap_with_spin_orbit_eV": 2.12, "sizes_of_the_largest_moments_within_atomic_spheres_μB": {"Mn": 3.15}}, "ground_state": {"method": "r²SCAN+U", "program": "dft", "energy_above_hull_meV_per_atom": 41, "band_gap_eV": 1.37, "band_gap_with_spin_orbit_eV": 1.38, "magnetic_order": "antiferromagnetic"}, "notes_on_the_results": {"notes": ["The gap with spin–orbit coupling is HSE06's, plus the 0.01 eV that the coupling adds to the gap in r²SCAN+U on this structure."]}, "run_times": {"this_property": ["HSE06 single point with band energies (18 atoms, 32 k-points, bands at 3 k-points, spin-polarised): 26 s on 16 vCPUs (AMD EPYC)."]}}